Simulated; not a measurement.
{"series": "Ir adatoms on metals' bcc (110) faces", "what_changes": "the substrate's metal", "about": "These values are gathered from the members' own records, and the series may have further members that aren't given here. A pair of members is compared in the methods that have both. The methods disagree on it if two put it in opposite orders, each by more than any stated margin, and it's otherwise too close to tell if one is within that margin. Signs are counted likewise. A percentage is null where the mean size is within the margin. Agreement between methods doesn't show that they're right.", "quantities": [{"quantity": "barrier for hopping, in the easiest direction, in eV", "methods_and_checks": ["Plane-wave PAW in the DFT code. Sites and paths were searched on a learned potential that was corrected to each member's first method, and were converged in every semilocal one, while any hybrid's values are single points. A barrier for hopping is the highest saddle on the lowest route that was found from the adatom's lowest site to a copy of it, less that site's energy. On flat faces, mostly of metals, r²SCAN+rVV10's barriers have a median error of 26% against 87 measurements, which misses our mark of 20%."], "members": [{"member": "V(110)", "note": "Its own record lists a doubt.", "PBEsol": 0.48, "r²SCAN+rVV10": 0.456, "RPBE": 0.475}, {"member": "Fe(110)", "RPBE": 0.455, "r²SCAN+rVV10": 0.485}, {"member": "Nb(110)", "r²SCAN+rVV10": 0.601, "PBEsol": 0.625, "RPBE": 0.582}, {"member": "Mo(110)", "r²SCAN+rVV10": 0.794, "PBEsol": 0.811, "RPBE": 0.726}, {"member": "Ta(110)", "r²SCAN+rVV10": 0.792, "PBEsol": 0.785, "RPBE": 0.748}, {"member": "W(110)", "r²SCAN+rVV10": 0.925, "PBEsol": 0.911, "RPBE": 0.829}], "agreement": {"margin": 0.02, "RPBE against r²SCAN+rVV10": {"on_each_member's_sign": {"agree": 6, "disagree": 0}, "on_each_pair's_order": {"agree": 13, "disagree": 0, "too_close_to_tell": 2}, "mean_difference": -0.0397, "mean_absolute_difference_as_percent_of_the_mean_size": 6.8, "mean_absolute_difference_in_changes_between_members_as_percent_of_their_mean_size": 21.3}, "PBEsol against r²SCAN+rVV10": {"on_each_member's_sign": {"agree": 5, "disagree": 0}, "on_each_pair's_order": {"agree": 9, "disagree": 0, "too_close_to_tell": 1}, "mean_difference": 0.0088, "mean_absolute_difference_as_percent_of_the_mean_size": 2.4, "mean_absolute_difference_in_changes_between_members_as_percent_of_their_mean_size": 9.5}}}, {"quantity": "adsorption energy, in eV", "methods_and_checks": ["Plane-wave PAW in the DFT code. Sites and paths were searched on a learned potential that was corrected to each member's first method, and were converged in every semilocal one, while any hybrid's values are single points. An adsorption energy is from the clean slab and the free atom, and is negative where the atom binds. Against 26 measured adsorption energies of metal atoms, nearly all on metals, r²SCAN+rVV10's median error is 26% (0.53 eV; always guessing the measured median gives 15%), and it binds too strongly in 21. That misses our mark of 10%."], "members": [{"member": "V(110)", "note": "Its own record lists a doubt.", "PBEsol": -8.79, "r²SCAN+rVV10": -7.937, "RPBE": -7.413}, {"member": "Fe(110)", "RPBE": -5.89, "r²SCAN+rVV10": -6.95}, {"member": "Nb(110)", "r²SCAN+rVV10": -7.736, "PBEsol": -8.333, "RPBE": -7.002}, {"member": "Mo(110)", "r²SCAN+rVV10": -7.435, "PBEsol": -8.156, "RPBE": -6.699}, {"member": "Ta(110)", "r²SCAN+rVV10": -8.45, "PBEsol": -8.989, "RPBE": -7.631}, {"member": "W(110)", "r²SCAN+rVV10": -7.855, "PBEsol": -8.526, "RPBE": -7.085}], "agreement": {"margin": 0.02, "all methods": {"on_each_member's_sign": {"agree": 6, "disagree": 0}, "on_each_pair's_order": {"agree": 15, "disagree": 0}}, "RPBE against r²SCAN+rVV10": {"on_each_member's_sign": {"agree": 6, "disagree": 0}, "on_each_pair's_order": {"agree": 15, "disagree": 0}, "mean_difference": 0.774, "mean_absolute_difference_as_percent_of_the_mean_size": 10.0, "mean_absolute_difference_in_changes_between_members_as_percent_of_their_mean_size": 32.5}, "PBEsol against r²SCAN+rVV10": {"on_each_member's_sign": {"agree": 5, "disagree": 0}, "on_each_pair's_order": {"agree": 10, "disagree": 0}, "mean_difference": -0.676, "mean_absolute_difference_as_percent_of_the_mean_size": 8.6, "mean_absolute_difference_in_changes_between_members_as_percent_of_their_mean_size": 33.7}}}]}